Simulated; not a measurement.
{"formula": "MnF4", "space_group": "I4_1/a", "property": "altermagnetism and spin splitting", "method": {"name": "r²SCAN+U (U = 1.7 eV on Mn)", "program": "dft", "known_error": "Its classing of a given order agreed with a second analysis for all 137 antiferromagnets in our tests, so it is as sure as the calculated order and structure."}, "notes": ["These values belong to the calculated collinear order, which may well not be the real one, and another order would have others.", "The remaining notes are on the crystal's structure and ground state.", "In our tests on five chlorides and bromides, the gap in r²SCAN with a U was up to 1.5 eV too narrow. We have tested no fluoride, whose gap may be several eV too narrow.", "r²SCAN+U can choose the wrong magnetic order, or give one to a crystal that really has none."], "caution": "The crystal's structure or ground state is in some doubt; see the notes after the results.", "values": {"is_altermagnet": false, "largest_spin_moment_within_a_sphere_μB": 2.36, "best_other_order_less_best_altermagnet_meV_per_magnetic_atom": -2.5}, "structure": {"origin_choice": 2, "cell": {"a": 12.611, "c": 6.061}, "sites": [["Mn", "16f", 0.1203, 0.12, 0.2634], ["F", "16f", 0.0254, 0.3822, 0.2194], ["F", "16f", 0.0296, 0.3612, 0.7993], ["F", "16f", 0.1128, 0.0206, 0.4535], ["F", "16f", 0.1308, 0.017, 0.0264]], "relaxed_in": "r²SCAN+U (U = 1.7 eV on Mn)", "starting_structure": "a calculated one from the Materials Project"}, "ground_state": {"method": "r²SCAN+U", "program": "dft", "energy_above_hull_meV_per_atom": 0, "magnetic_order": "antiferromagnetic", "kind_of_order_is_decided_in_this_method": false}, "notes_on_the_results": {"notes": ["In the calculated order, spins are parallel out to 3.50 Å, and opposed in all of the Mn–Mn pairs at 3.58 Å and in none at 4.47 Å. The real crystal's pattern can be another.", "It isn't an altermagnet, since an inversion takes one spin's atoms to the other's, which makes the two spins' bands the same at every k-point. Of the orders that were searched, the best altermagnet lies 2.5 meV per Mn higher. That compares the best order of each sort on the structure and k-points of the search's rougher runs, and so leaves out what each gains by relaxing.", "The remaining notes are on the crystal's structure and ground state.", "The magnetic order is undecided, since the lowest states are too close to rank with confidence.", "The gap depends on the order: in r²SCAN+U and on the same k-points, another state, with a net moment of 3.0 μB per formula unit, has a gap that is 0.26 eV narrower."]}}